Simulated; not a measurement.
{"formula": "U(PO4)Cl", "space_group": "Cmcm", "property": "magnetic ordering temperature, exchange couplings and magnons", "method": {"name": "r²SCAN+U (U = 1 eV on uranium) fit to collinear orders' energies, with a classical Monte Carlo", "program": "The DFT code and UppASD 6.0.2", "known_error": "Our tests had too few crystals with such spins to give its error."}, "notes": ["These values belong to the calculated collinear order, which may well not be the real one, and another order would have others.", "The couplings are from the energies of collinear orders, with the relaxed crystal held. 15 runs were made, in cells of up to 28 atoms. The k-meshes have 24 to 48 points. The order's distortion, which is averaged out of the structure, is left out of these runs too. It lowers the calculated order, so the model can understate that order's stability and its ordering temperature.", "The Curie–Weiss temperature is much rougher than an ordering temperature, and can have the wrong sign where couplings compete.", "With the same couplings, quantum spins S would have mean-field and Curie–Weiss temperatures (S + 1)/S times as large as these classical ones.", "With a U the couplings and magnons may still be too strong. Classical spins order too low, which can hide that in the temperature.", "The remaining notes are on the crystal's structure and ground state.", "The ground state's moments on uranium are the spins alone, without the orbital moments that spin–orbit coupling brings. The real moments on uranium, and their order, may be quite different, or they may vanish.", "An order of f orbitals can distort a crystal far more here than it really does.", "In our tests on UO₂, CeO₂ and CeF₃, the gap in r²SCAN+U was about 1 to 3 eV too narrow (against the measured gaps in Chen and Kaltsoyannis, J. Phys. Chem. C 126, 11426, 2022; Lukens et al., Chemical Science, 2023; and Itoh et al., Journal of Luminescence, 2009).", "With spin–orbit coupling a gap in r²SCAN+U is usually too narrow, so it needn't be nearer the real one than the gap without.", "r²SCAN+U can choose the wrong magnetic order, or give one to a crystal that really has none."], "caution": "Some of these results are doubtful; see the notes after them.", "values": {"curie_temperature_K": null}, "structure": {"cell": {"a": 5.257, "b": 11.809, "c": 7.02}, "sites": [["U", "4c", 0, 0.0933, 0.25], ["P", "4c", 0, 0.8127, 0.25], ["O", "8f", 0, 0.1046, 0.5775], ["O", "8g", 0.2381, 0.7402, 0.25], ["Cl", "4c", 0, 0.5059, 0.25]], "relaxed_in": "r²SCAN+U (U = 1 eV on uranium)", "starting_structure": "a calculated one from the Open Quantum Materials Database"}, "ground_state": {"method": "r²SCAN+U", "program": "dft", "energy_above_hull_meV_per_atom": 0, "magnetic_order": "ferromagnetic", "kind_of_order_is_decided_in_this_method": false}, "notes_on_the_results": {"notes": ["Because of the f moments of U, none of the figures below is given as a value.", "They are fitted to E = −Σ J e·e over pairs of unit vectors, so a positive J favours parallel spins. There are 6 couplings, out to 7.0 Å, which take in those of longer bonds. The fit misses the energies by 0.01 meV per spin, where those energies span 0.26 meV per spin. The spins are U 2.0 μB, by the orders' net moments. Spin–orbit coupling is left out, and the functional describes the f moments of U badly, so what follows may be far from the truth.", "The chief couplings in meV, each with the first atom's number of such neighbours: U–U −0.07 (2 at 4.14 Å), +0.02 (2 at 5.26 Å), +0.02 (4 at 5.74 Å), +0.03 (4 at 6.46 Å), 0.00 (4 at 6.69 Å), +0.01 (2 at 7.02 Å).", "All of one atom's couplings add up to: U +0.16 meV.", "Cooled in UppASD, the model ends in a spiral with a period of about 7.0 Å, 0.05 meV per spin below this order. That gain is 37.6% of the cooled state's energy. In that state the U–U pairs at 4.14 Å that are parallel in this order have a mean cosine of −0.80, and the U–U pairs at 5.74 Å that are parallel in this order have a mean cosine of −0.36.", "In a classical Monte Carlo (UppASD) the cooled state orders at 0.61 K, against 1.0 K in mean field. That state isn't the collinear order that was calculated. The Curie–Weiss temperature is +0.63 K.", "The remaining notes are on the crystal's structure and ground state.", "The magnetic order is undecided, since the lowest states are too close to rank with confidence.", "The gap depends on the order: in r²SCAN+U and on the same k-points, another state, with opposed spins and no net moment, has a gap that is 0.14 eV wider.", "An order of the f orbitals strains the crystal by up to 1.1% and shifts atoms by up to 0.06 Å, which is averaged out in the structure that is given."]}, "run_times": {"this_property": ["r²SCAN+U single point, 8 runs (spin-polarised): from 59 s (14 atoms, 48 k-points) to 5.3 min (28 atoms, 24 k-points) on 4 vCPUs (AMD EPYC), summing to 19 min.", "r²SCAN+U single point, 7 runs (28 atoms, 24 k-points, spin-polarised): 45 to 78 s each on 16 vCPUs (AMD EPYC), summing to 7.4 min.", "UppASD, classical Heisenberg Monte Carlo temperature scan with the model's ground state (2 spins and 18 couplings per cell, supercells of some thousands of spins): 26 s on 16 vCPUs (AMD EPYC).", "Together these used 3.4 vCPU-hours."]}}